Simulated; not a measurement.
{"formula": "KNp2Cl8", "space_group": "P-1", "property": "Bader charges", "method": {"name": "r²SCAN+U (U = 1 eV on Np), with Bader's analysis of the density", "program": "our DFT code", "known_error": "In our tests on over 100 crystals, our DFT code's and VASP's mean charges of an element differed by 0.01 e in the median, and by about 0.3 e at most, in perchlorates, where our DFT code's match a calculation with all the electrons."}, "notes": ["A Bader charge is not an oxidation state: in a salt it's usually smaller, and in an alloy it also counts how the atoms share the space.", "Our own script averages the atoms' charges, and gives any maximum of the density on a bond between two like atoms of a non-metal or metalloid to those atoms.", "Electrons between the atoms, as in an electride, count as an atom's unless the density has a maximum there.", "The values leave out spin–orbit coupling.", "The remaining notes are on the crystal's structure and ground state.", "The ground state's moments on neptunium are the spins alone, without the orbital moments that spin–orbit coupling brings. The real moments on neptunium, and their order, may be quite different, or they may vanish.", "An order of f orbitals can distort a crystal far more here than it really does.", "r²SCAN+U can choose the wrong magnetic order, or give one to a crystal that really has none."], "caution": "The crystal's structure or ground state is in some doubt; see the notes after the results.", "structure": {"cell": {"a": 5.465, "b": 7.281, "c": 7.881, "alpha": 111.86, "beta": 93.87, "gamma": 97.01}, "sites": [["K", "1a", 0, 0, 0], ["Np", "2i", 0.4895, 0.6731, 0.3152], ["Cl", "2i", 0.0092, 0.7065, 0.224], ["Cl", "2i", 0.2214, 0.3808, 0.4107], ["Cl", "2i", 0.3585, 0.9344, 0.646], ["Cl", "2i", 0.4696, 0.6964, 0.9542]], "relaxed_in": "r²SCAN+U (U = 1 eV on Np)", "starting_structure": "a calculated one from the Alexandria database"}, "values": {"mean_charges_e": {"K": 0.89, "Np": 2.29, "Cl": -0.68}, "mean_basin_volumes_Å3": {"K": 22.1, "Np": 18.9, "Cl": 28.3}}, "ground_state": {"method": "r²SCAN+U", "program": "our DFT code", "energy_above_hull_meV_per_atom": 27, "magnetic_order": "ferromagnetic", "kind_of_order_is_decided_in_this_method": false}, "notes_on_the_results": {"notes": ["The remaining notes are on the crystal's structure and ground state.", "The crystal's relaxation began in space group C2/m with 11 atoms in the primitive cell, and didn't keep that symmetry.", "The magnetic order is undecided, since the lowest states are too close to rank with confidence.", "The ground state's Fermi level lies about 0.2 eV above a gap of about 0.6 eV, with 1 electron between them for every 11 atoms, and about 0.2 eV below a gap of about 1.5 eV, with 1 hole between them for every 11 atoms.", "The crystal comes out as a metal with its U, which suits insulators: a U favours moments, and an order of charges or orbitals that would open a gap can be missed."]}, "run_times": {"this_property": ["Our DFT code, r²SCAN+U single point with Bader charges (11 atoms, 384 k-points, spin-polarised): 2.9 min on 16 vCPUs (Intel Xeon)."]}}